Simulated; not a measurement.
{"formula": "ReP2H8Br6", "space_group": "Fm-3m", "property": "effective masses", "method": {"name": "r²SCAN+rVV10 without spin–orbit coupling or phonons, as the bare bands' conductivity masses, averaged over each edge's carriers at 300 K", "program": "The DFT code and BoltzTraP2 26.3.1"}, "notes": ["The distance to the next band is the least at one k-point, among the states within 0.1 eV of the edge.", "The masses are averaged over magnetic domains.", "Spin–orbit coupling on its heavy atoms can change the masses markedly.", "The moments are held in their order, which a real crystal may have lost at 300 K. Another order, even of nearly the same energy, can halve or double a heavy mass.", "The remaining notes are on the crystal's structure and ground state.", "Without a U, the gap in r²SCAN+rVV10 of a compound with moments on an open d shell can be several times too narrow.", "With spin–orbit coupling a gap in r²SCAN+rVV10 is usually too narrow, so it needn't be nearer the real one than the gap without.", "The magnetic orders were compared without spin–orbit coupling, which is strong on Re, and can change which is lowest.", "r²SCAN+rVV10 can choose the wrong magnetic order, or give one to a crystal that really has none."], "caution": "Some of these results are doubtful; see the notes after them.", "structure": {"cell": {"a": 10.841}, "sites": [["Re", "4a", 0, 0, 0], ["P", "8c", 0.25, 0.25, 0.25], ["H", "32f", 0.3244, 0.3244, 0.3244], ["Br", "24e", 0.2328, 0, 0]], "relaxed_in": "r²SCAN+rVV10", "starting_structure": "a calculated one, made by putting other elements into a structure from the Materials Project or the Crystallography Open Database and relaxing it with the learned potential PET-OMat"}, "values": {"electron_mass_mₑ": 2.7, "electron_density_of_states_mass_mₑ": 3.0, "effective_density_of_conduction_states_at_300_K_per_cm3": 1.3e+20, "distance_to_the_next_conduction_band_of_its_spin_eV": 0.08, "hole_mass_mₑ": 3.7, "hole_density_of_states_mass_mₑ": 4.1, "effective_density_of_valence_states_at_300_K_per_cm3": 2.1e+20, "distance_to_the_next_valence_band_of_its_spin_eV": 0.0}, "ground_state": {"method": "r²SCAN+rVV10", "program": "dft", "energy_above_hull_meV_per_atom": 0, "magnetic_order": "antiferromagnetic"}, "notes_on_the_results": {"notes": ["The magnetic cell is twice as large as the crystal's primitive cell. That folds the bands, so the next band can be the same one, brought from another wavevector.", "The remaining notes are on the crystal's structure and ground state.", "In its magnetic order, a distortion strains the crystal by up to 0.3%, which is averaged out in the structure that is given."], "on_the_method": {"known_error": "We have no test on magnets or on crystals of molecules or on bands as narrow as its holes', whose masses depend strongly on the functional, and whose real carriers often hop as small polarons."}}, "run_times": {"this_property": ["r²SCAN+rVV10 single point with band energies, 6 runs (34 atoms, 64 k-points, spin-polarised): from 9 s (bands at 1 k-point) to 2.3 min (bands at 320 k-points) on 16 vCPUs (Intel Xeon), summing to 7.5 min.", "BoltzTraP2, band interpolation and Boltzmann transport (34 atoms, 12 bands, 201 irreducible k-points): 4 s on 4 vCPUs (Intel Xeon).", "Together these used 2.0 vCPU-hours."]}}